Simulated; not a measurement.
{"formula": "Sn3PS4F3", "space_group": "R3", "property": "electric field gradients and quadrupole couplings", "method": {"name": "r²SCAN", "program": "dft", "known_error": "In our tests on 74 crystals, 83 quadrupole couplings of various elements lay typically 10% from the measured ones, and within 25% four times in five, though small ones can be far off."}, "notes": ["The gradients are for atoms at rest. Vzz is the tensor's principal value of largest size. A coupling is the size of eQVzz/h, for the isotope's tabulated quadrupole moment Q (Stone, IAEA, INDC(NDS)-0833, 2021). A site's number counts its element's sites in the structure's order.", "Spin–orbit coupling is left out, which can move the gradients at and beside Sn. In our tests it moved some heavy elements' by next to nothing, and Bi's in Bi₂Se₃ by over half.", "The remaining notes are on the crystal's structure and ground state.", "The gap in r²SCAN is typically 20 to 30% too narrow, by our tests."], "caution": "The crystal's structure or ground state is in some doubt; see the notes after the results.", "structure": {"cell": {"a": 12.909, "c": 5.929}, "sites": [["Sn", "9b", 0.092, 0.5293, 0], ["P", "3a", 0, 0, 0.91], ["S", "3a", 0, 0, 0.5659], ["S", "9b", -0.1134, 0.8299, 1.0243], ["F", "9b", 0.099, 0.3897, 0.163]], "relaxed_in": "r²SCAN", "starting_structure": "a calculated one from the Open Quantum Materials Database"}, "values": {"sites": {"Sn": {"Vzz_1e21_V_per_m2": -20.3, "asymmetry": 0.22}, "P": {"Vzz_1e21_V_per_m2": -0.31, "asymmetry": 0.0}, "S1": {"Vzz_1e21_V_per_m2": 18.1, "asymmetry": 0.0, "Vzz_axis": "along c (towards a neighbouring P)", "isotope": "33S", "quadrupole_coupling_size_MHz": 30.3, "highest_NQR_line_MHz": 15.1}, "S2": {"Vzz_1e21_V_per_m2": 17.0, "asymmetry": 0.58, "Vzz_axis": "towards a neighbouring P", "isotope": "33S", "quadrupole_coupling_size_MHz": 28.5, "highest_NQR_line_MHz": 15.0}, "F": {"Vzz_1e21_V_per_m2": 12.9, "asymmetry": 0.07}}}, "ground_state": {"method": "r²SCAN", "program": "dft", "energy_above_hull_meV_per_atom": 49, "magnetic_order": "none"}, "notes_on_the_results": {"notes": ["By Löwdin's projections, S1's p orbital along the axis of Vzz holds 1.18 electrons, and the two across it 1.70 each on average; S2's p orbital along the axis of Vzz holds 1.18 electrons, and the two across it 1.69 each on average. These counts move charge from anions to cations, so they compare only between sites with like neighbours, and to about 0.03 electron. In our tests such counts followed large changes of a gradient, but not always those of about 10%.", "The remaining notes are on the crystal's structure and ground state.", "The crystal's relaxation moved far from the starting structure."]}, "run_times": {"this_property": ["r²SCAN single point with electric field gradients (11 atoms, 135 k-points): 11 s on 4 vCPUs (AMD EPYC).", "r²SCAN single point (11 atoms, 135 k-points): 21 s on 4 vCPUs (AMD EPYC).", "Together these used 2.1 vCPU-minutes."]}}